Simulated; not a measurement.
{"material": "P4/mmm SrNb₄O₆(001) on P-3m1 PtTe₂(0001)", "family": "joints between two conductors", "design": {"substrate": "PtTe2", "film": "SrNb4O6", "fit": 1}, "method": "One abrupt interface between two stoichiometric slabs in vacuum, at 0 K, with the film strained to the substrate. Indices are on the axes of each space group's standard setting. Each crystal was relaxed beforehand in r²SCAN+rVV10 in VASP. The learned potential PET-MAD ranked its faces and endings, and with D3 chose the arrangement, and but for magnetic metals and some other magnets set the film's thinning and inner displacements and each slab's far face, which DFT holds as they are. r²SCAN+rVV10 in our DFT code (PAW, 480 eV, dipole correction) relaxed up to 6 Å on each side of the interface, and the same atoms of each slab alone, for up to three pairs of endings. The values are those of the pair with the highest work of separation less the cost of its two cuts, which is the potential's less what the bare slabs gain in DFT.", "check_against_measurements": {"summary": "The works were compared with published values for 30 pairs. The 6 pairs of solid elements, whose values rest on estimated surface energies, were 0.27 J/m² off (root mean square), but the 24 of a metal on a carbide, nitride or boride, mostly measured as liquid drops and then raised by 28% (the median by which the solid metals' calculated surface energies exceed their liquids' measured surface tensions), were 1.3 J/m² too high on average, and their differences hardly beat predicting none (1.15 against 1.26 J/m²). The work functions of 41 faces, nearly all of elements, were 0.31 eV off, and 0.11 eV too low on average. Works between other compounds, and the distance, are unchecked. About a fifth of the library was added after this comparison: most of its magnets, ordered alloys and semimetals, every crystal of over 24 atoms, and those with Pr, Nd or a noble gas.", "properties": {"work of separation": {"bar": "missed, with an error in a change of 1.18 J/m², against a bar of 0.45 and 1.44 for predicting no change", "least_change_taken_as_resolved": "1.45 J/m²"}, "contact potential": {"bar": "missed, with an error in a change of 0.41 eV, against a bar of 0.30 and 0.82 for predicting no change", "least_change_taken_as_resolved": "0.45 eV"}}}, "warnings": ["Nothing tests how far the two crystals would react in time, or whether this interface could be grown. Other faces, endings or oxygen contents can give very different values."], "substrate": {"formula": "PtTe2", "space_group": "P-3m1", "lattice_lengths_A": [4.042, 4.042, 5.304], "face": "(0001)", "cells_in_the_ending": 1, "outer_planes_before_relaxing": "Te, Pt at 1.4 Å, Te at 2.7 Å", "on_the_relaxed_bare_face": "each element's outermost atom lies at a depth of 0.0 Å for Te and 1.4 Å for Pt", "bare_work_function_eV": 4.49}, "film": {"formula": "SrNb4O6", "space_group": "P4/mmm", "lattice_lengths_A": [4.162, 4.162, 16.19], "face": "(001)", "cells_in_the_ending": 1, "outer_planes_before_relaxing": "SrO, NbO₂ at 2.0 Å", "on_the_relaxed_bare_face": "each element's outermost atom lies at a depth of 0.0 Å for O, 0.3 Å for Sr and 1.9 Å for Nb", "note": "The lattice lengths are the unstrained crystal's, and the bare levels the strained film's.", "bare_work_function_eV": 1.76}, "fit": "5 cells of SrNb₄O₆(001) on 6 of PtTe₂(0001), with [100] along [11-20], in 84.9 Å² and 164 atoms; the film is strained by +0.9% and −2.9% in the plane and +0.7% along its normal", "values": {"work_of_separation_J_per_m2": 0.96, "shortest_distance_across_A": 3.2, "contact_potential_eV": -2.73}, "standard_errors": {}, "definitions": {"work_of_separation_J_per_m2": "The energy to part the interface into two relaxed slabs, with the film still strained.", "shortest_distance_across_A": "The shortest distance between an atom of the substrate and one of the film.", "contact_potential_eV": "The film's work function less the substrate's, on the bare faces that join."}, "search": ["the learned potential PET-MAD, with D3's dispersion, relaxed 32 placings of 2 pairs of endings, and has a work of separation of 1.06 J/m² for this one", "PtTe₂ ends, before relaxing and in one cell of its face, in Te, Pt at 1.4 Å, Te at 2.7 Å", "SrNb₄O₆ ends, before relaxing and in one cell of its face, in SrO, NbO₂ at 2.0 Å"], "other_endings": ["in the same DFT with SrNb₄O₆ ending in NbO₂, Nb₂O at 2.2 Å, which ranks 0.17 J/m² behind: contact potential −1.59 eV and work of separation 0.78 J/m², with a bare work function of 2.90 eV for SrNb₄O₆ and Nb–Te nearest across (its joined cell's furthest atom, of Te, moved 0.25 Å)"], "bonding": "shortest distance across 3.20 Å (O–Te, the film's atom first); contacts within 1.17 times their covalent radii and 0.7 Å of both atoms' shortest: Sr–Te 10.6 per nm² at 3.28–3.87 Å", "structure": {"cell_A": [[4.042, 0.0, 0.0], [-0.0, 21.005, 0.0], [0.0, 0.0, 44.8]], "symbols": "Te Pt Te Te Pt Te Te Pt Te Te Pt Te Te Pt Te Te Pt Te Te Pt Te Te Pt Te Te Pt Te Te Pt Te Te Pt Te Te Pt Te Te Pt Te Te Pt Te Te Pt Te Te Pt Te Te Pt Te Te Pt Te O O Nb Nb Nb O Nb O O O Nb Nb Nb O O Sr O Nb O O O Sr O O Nb Nb Nb O Nb O O O Nb Nb Nb O O Sr O Nb O O O Sr O O Nb Nb Nb O Nb O O O Nb Nb Nb O O Sr O Nb O O O Sr O O Nb Nb Nb O Nb O O O Nb Nb Nb O O Sr O Nb O O O Sr O O Nb Nb Nb O Nb O O O Nb Nb Nb O O Sr O Nb O O O Sr", "substrate_atoms": 54, "positions_from_the_learned_potential_A": [[2.02, 1.16, 7.01], [4.04, 21.0, 8.4], [4.04, 2.33, 9.75], [2.02, 1.17, 12.4], [0.0, 0.0, 13.77], [4.04, 2.33, 15.13], [2.03, 1.16, 17.8], [4.03, 20.99, 19.18], [0.05, 2.34, 20.55], [4.04, 4.66, 7.01], [2.02, 3.5, 8.4], [2.02, 5.83, 9.75], [-0.0, 4.67, 12.4], [2.02, 3.5, 13.77], [2.02, 5.83, 15.13], [0.06, 4.66, 17.82], [2.08, 3.51, 19.21], [2.14, 5.93, 20.59], [2.02, 8.16, 7.01], [4.04, 7.0, 8.4], [4.04, 9.33, 9.75], [2.02, 8.17, 12.4], [-0.0, 7.0, 13.77], [4.04, 9.34, 15.13], [2.06, 8.14, 17.73], [0.06, 7.02, 19.14], [4.03, 9.43, 20.44], [4.04, 11.67, 7.01], [2.02, 10.5, 8.4], [2.02, 12.83, 9.75], [-0.0, 11.67, 12.4], [2.02, 10.5, 13.77], [2.02, 12.84, 15.13], [4.04, 11.66, 17.65], [2.02, 10.49, 19.03], [1.98, 12.74, 20.46], [2.02, 15.17, 7.01], [4.04, 14.0, 8.4], [4.04, 16.33, 9.75], [2.02, 15.17, 12.4], [-0.0, 14.0, 13.77], [4.04, 16.34, 15.13], [2.01, 15.15, 17.67], [4.01, 13.96, 19.07], [4.02, 16.28, 20.38], [4.04, 18.67, 7.01], [2.02, 17.5, 8.4], [2.02, 19.83, 9.75], [4.04, 18.67, 12.4], [2.02, 17.5, 13.77], [2.02, 19.84, 15.13], [4.02, 18.68, 17.73], [2.01, 17.47, 19.08], [1.98, 19.76, 20.56], [3.61, 13.89, 37.79], [1.58, 15.99, 37.76], [1.59, 13.89, 37.64], [3.61, 13.89, 35.72], [1.59, 15.98, 35.74], [3.61, 15.99, 35.54], [1.59, 13.89, 33.52], [3.61, 13.89, 33.52], [1.59, 15.99, 33.52], [3.61, 15.99, 31.47], [3.61, 13.89, 31.38], [1.59, 15.99, 31.38], [1.59, 13.89, 29.42], [3.61, 13.89, 29.25], [1.59, 15.99, 29.25], [3.63, 16.22, 27.41], [1.58, 13.54, 27.3], [1.62, 14.02, 25.42], [3.62, 13.94, 25.39], [1.61, 15.94, 25.72], [1.56, 14.11, 23.5], [3.6, 16.12, 23.57], [3.61, 9.69, 37.79], [1.58, 11.79, 37.76], [1.59, 9.69, 37.64], [3.61, 9.69, 35.72], [1.59, 11.78, 35.74], [3.61, 11.79, 35.54], [1.59, 9.69, 33.52], [3.61, 9.69, 33.52], [1.59, 11.79, 33.52], [3.61, 11.79, 31.47], [3.61, 9.69, 31.38], [1.59, 11.79, 31.38], [1.59, 9.69, 29.42], [3.61, 9.69, 29.25], [1.59, 11.79, 29.25], [3.59, 11.82, 27.45], [1.65, 9.74, 27.24], [1.63, 9.8, 25.24], [3.66, 9.77, 25.32], [1.64, 11.79, 25.03], [1.72, 9.18, 23.46], [3.71, 12.27, 23.33], [3.61, 5.48, 37.79], [1.58, 7.59, 37.76], [1.59, 5.49, 37.64], [3.61, 5.49, 35.72], [1.59, 7.58, 35.74], [3.61, 7.59, 35.54], [1.59, 5.49, 33.52], [3.61, 5.49, 33.52], [1.59, 7.59, 33.52], [3.61, 7.59, 31.47], [3.61, 5.48, 31.38], [1.59, 7.59, 31.38], [1.59, 5.48, 29.42], [3.61, 5.49, 29.25], [1.59, 7.59, 29.25], [3.61, 7.79, 27.36], [1.46, 5.34, 27.35], [1.52, 5.62, 25.44], [3.5, 5.57, 25.46], [1.51, 7.57, 25.55], [1.3, 5.29, 23.57], [3.78, 7.72, 23.27], [3.61, 1.28, 37.79], [1.58, 3.39, 37.76], [1.59, 1.29, 37.64], [3.61, 1.28, 35.72], [1.59, 3.38, 35.74], [3.61, 3.39, 35.54], [1.59, 1.28, 33.52], [3.61, 1.28, 33.52], [1.59, 3.38, 33.52], [3.61, 3.38, 31.47], [3.61, 1.28, 31.38], [1.59, 3.38, 31.38], [1.59, 1.28, 29.42], [3.61, 1.28, 29.25], [1.59, 3.38, 29.25], [3.58, 3.53, 27.44], [1.66, 1.07, 27.28], [1.62, 1.44, 25.36], [3.68, 1.37, 25.36], [1.63, 3.4, 25.52], [1.78, 1.41, 23.44], [3.29, 3.72, 23.41], [3.61, 18.09, 37.79], [1.58, 20.19, 37.76], [1.59, 18.1, 37.64], [3.61, 18.09, 35.72], [1.59, 20.18, 35.74], [3.61, 20.19, 35.54], [1.59, 18.09, 33.52], [3.61, 18.09, 33.52], [1.59, 20.19, 33.52], [3.61, 20.19, 31.47], [3.61, 18.09, 31.38], [1.59, 20.19, 31.38], [1.59, 18.09, 29.42], [3.61, 18.09, 29.25], [1.59, 20.19, 29.25], [3.63, 20.27, 27.43], [1.58, 18.2, 27.29], [1.6, 18.27, 25.31], [3.61, 18.14, 25.42], [1.58, 20.22, 25.12], [1.58, 17.58, 23.57], [3.81, 20.89, 23.14]], "relaxed_positions_A": [[2.02, 1.16, 7.01], [4.04, 21.0, 8.4], [4.04, 2.33, 9.75], [2.02, 1.17, 12.4], [0.0, 0.0, 13.77], [4.04, 2.33, 15.13], [2.01, 1.14, 17.75], [4.02, 20.98, 19.12], [0.0, 2.35, 20.49], [4.04, 4.66, 7.01], [2.02, 3.5, 8.4], [2.02, 5.83, 9.75], [0.0, 4.67, 12.4], [2.02, 3.5, 13.77], [2.02, 5.83, 15.13], [0.03, 4.64, 17.73], [2.05, 3.5, 19.11], [2.12, 5.91, 20.48], [2.02, 8.16, 7.01], [4.04, 7.0, 8.4], [4.04, 9.33, 9.75], [2.02, 8.17, 12.4], [0.0, 7.0, 13.77], [4.04, 9.34, 15.13], [2.05, 8.14, 17.64], [0.04, 7.02, 19.03], [4.02, 9.4, 20.39], [4.04, 11.67, 7.01], [2.02, 10.5, 8.4], [2.02, 12.83, 9.75], [0.0, 11.67, 12.4], [2.02, 10.5, 13.77], [2.02, 12.84, 15.13], [4.04, 11.64, 17.6], [2.02, 10.47, 18.96], [2.0, 12.73, 20.4], [2.02, 15.17, 7.01], [4.04, 14.0, 8.4], [4.04, 16.33, 9.75], [2.02, 15.17, 12.4], [0.0, 14.0, 13.77], [4.04, 16.34, 15.13], [2.01, 15.13, 17.6], [4.02, 13.96, 18.97], [4.02, 16.27, 20.32], [4.04, 18.67, 7.01], [2.02, 17.5, 8.4], [2.02, 19.83, 9.75], [4.04, 18.67, 12.4], [2.02, 17.5, 13.77], [2.02, 19.84, 15.13], [4.02, 18.66, 17.66], [2.0, 17.45, 18.99], [1.98, 19.74, 20.5], [3.62, 13.88, 37.78], [1.59, 15.98, 37.75], [1.6, 13.89, 37.64], [3.61, 13.88, 35.71], [1.59, 15.97, 35.73], [3.62, 15.98, 35.53], [1.59, 13.88, 33.51], [3.61, 13.88, 33.51], [1.59, 15.98, 33.51], [3.61, 15.98, 31.46], [3.61, 13.88, 31.37], [1.59, 15.98, 31.37], [1.59, 13.88, 29.41], [3.61, 13.88, 29.24], [1.59, 15.98, 29.24], [3.63, 16.16, 27.38], [1.58, 13.63, 27.31], [1.61, 14.01, 25.39], [3.61, 13.97, 25.4], [1.6, 15.98, 25.65], [1.54, 14.05, 23.49], [3.62, 16.13, 23.57], [3.62, 9.68, 37.78], [1.59, 11.78, 37.75], [1.6, 9.69, 37.64], [3.61, 9.68, 35.71], [1.59, 11.77, 35.73], [3.62, 11.78, 35.53], [1.59, 9.68, 33.51], [3.61, 9.68, 33.51], [1.59, 11.78, 33.51], [3.61, 11.78, 31.46], [3.61, 9.68, 31.37], [1.59, 11.78, 31.37], [1.59, 9.68, 29.41], [3.61, 9.68, 29.24], [1.59, 11.78, 29.24], [3.61, 11.84, 27.42], [1.62, 9.73, 27.26], [1.62, 9.8, 25.27], [3.65, 9.78, 25.32], [1.62, 11.8, 25.12], [1.66, 9.28, 23.46], [3.67, 12.19, 23.4], [3.62, 5.48, 37.78], [1.59, 7.58, 37.75], [1.6, 5.49, 37.64], [3.61, 5.48, 35.71], [1.59, 7.57, 35.73], [3.62, 7.58, 35.53], [1.59, 5.48, 33.51], [3.61, 5.48, 33.51], [1.59, 7.58, 33.51], [3.61, 7.58, 31.46], [3.61, 5.48, 31.37], [1.59, 7.58, 31.37], [1.59, 5.48, 29.41], [3.61, 5.48, 29.24], [1.59, 7.58, 29.24], [3.61, 7.72, 27.36], [1.52, 5.39, 27.34], [1.55, 5.61, 25.4], [3.55, 5.59, 25.42], [1.56, 7.59, 25.5], [1.43, 5.27, 23.54], [3.69, 7.78, 23.38], [3.62, 1.28, 37.78], [1.59, 3.38, 37.75], [1.6, 1.29, 37.64], [3.61, 1.28, 35.71], [1.59, 3.37, 35.73], [3.62, 3.38, 35.53], [1.59, 1.28, 33.51], [3.61, 1.28, 33.51], [1.59, 3.38, 33.51], [3.61, 3.38, 31.46], [3.61, 1.28, 31.37], [1.59, 3.38, 31.37], [1.59, 1.28, 29.41], [3.61, 1.28, 29.24], [1.59, 3.38, 29.24], [3.61, 3.49, 27.4], [1.64, 1.13, 27.29], [1.62, 1.41, 25.34], [3.66, 1.39, 25.35], [1.6, 3.4, 25.49], [1.72, 1.34, 23.43], [3.46, 3.67, 23.51], [3.62, 18.08, 37.78], [1.59, 20.19, 37.75], [1.6, 18.09, 37.64], [3.61, 18.08, 35.71], [1.59, 20.17, 35.73], [3.62, 20.18, 35.53], [1.59, 18.08, 33.51], [3.61, 18.08, 33.51], [1.59, 20.18, 33.51], [3.61, 20.18, 31.46], [3.61, 18.08, 31.37], [1.59, 20.18, 31.37], [1.59, 18.08, 29.41], [3.61, 18.08, 29.24], [1.59, 20.18, 29.24], [3.62, 20.24, 27.39], [1.59, 18.17, 27.3], [1.6, 18.23, 25.3], [3.62, 18.16, 25.4], [1.6, 20.21, 25.18], [1.59, 17.64, 23.54], [3.75, 20.77, 23.22]], "largest_force_eV_per_A": 0.038}, "run_times": ["structure search with the learned potential PET-MAD and D3 (164 atoms): 565 s on 16 vCPUs (AMD EPYC).", "r²SCAN+rVV10 relaxation of a slab in our DFT code, 4 runs (54 to 164 atoms): 165 to 1,354 s each on 16 vCPUs (Intel Xeon).", "r²SCAN+rVV10 single point of a slab in our DFT code, 2 runs (54 to 164 atoms): 138 to 628 s each on 16 vCPUs (Intel Xeon).", "r²SCAN+rVV10 relaxation of a slab in our DFT code (110 atoms): 752 s on 16 vCPUs (Intel Xeon).", "r²SCAN+rVV10 single point of a slab in our DFT code, 2 runs (110 atoms): 779 to 984 s each on 16 vCPUs (Intel Xeon).", "r²SCAN+rVV10 single point of a slab in our DFT code (164 atoms): 1,665 s on 60 vCPUs (Intel Xeon).", "a step, with no result as it stopped with an error, 2 runs: 757 to 922 s each on 16 vCPUs (Intel Xeon)."]}